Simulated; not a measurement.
{"formula": "SrYCuTe3", "space_group": "Cmcm", "property": "relaxed structure and formation energy", "method": {"name": "r²SCAN+rVV10", "program": "dft", "known_error": "On compounds with a large volume per atom in our tests, it missed measured formation enthalpies by 0.06 eV per atom and volumes by 1.7% on average. Its competing phases and elements may have used one too. Put on one zero, their energies agreed within 0.13 meV per atom in nine of ten, but about one magnetic run in fifty ended in another state."}, "notes": ["A learned potential took the relaxation's first steps, and DFT finished it. No distortion of lower symmetry was looked for, except any that an order of spins or orbitals brings, so the crystal may be unstable against one.", "The values with spin–orbit coupling rest on a further run, with no atom moved. All the others leave it out.", "The hull is built from a list of measured and predicted phases of these elements, in the same method. Most of those were relaxed by a learned potential and then loosely by DFT, which in a few left the potential's cell as it was.", "In our tests the cohesive energies of 22 transition metals missed by 0.4 eV per atom on average, and a compound carries its elements' errors in proportion.", "A label such as Te1 counts that element's sites, in the structure's order.", "The formation energy is relative to fcc Sr (ferromagnetic in r²SCAN+rVV10, unlike the real metal; the moments lower that metal by about 8 meV per Sr atom), hcp Y (ferromagnetic in r²SCAN+rVV10, unlike the real metal; the moments lower that metal by about 40 meV per Y atom), fcc Cu and trigonal Te.", "Our list of phases has no other structure of this formula, so none was compared.", "r²SCAN+rVV10 puts Cu's and Ag's filled d levels too high, so such a compound's gap is typically 0.6 to 1.1 eV too narrow, and can close.", "With spin–orbit coupling a gap in r²SCAN+rVV10 is usually too narrow, so it needn't be nearer the real one than the gap without."], "values": {"formation_energy_eV_per_atom": -1.418, "energy_above_hull_meV_per_atom": 0, "cohesive_energy_eV_per_atom": 4.41, "band_gap_eV": 0.85, "gap_is_direct": false, "least_direct_gap_eV": 1.12, "density_g_per_cm3": 5.87, "volume_Å3_per_atom": 29.38, "magnetic_order": "none", "formation_energy_with_spin_orbit_eV_per_atom": -1.409, "band_gap_with_spin_orbit_eV": 0.63, "least_direct_gap_with_spin_orbit_eV": 0.94, "dimensions_of_bonding": 3, "is_polar": false, "nearest_neighbours_Å": {"Cu–Te": 2.63, "Y–Te": 3.04, "Sr–Te": 3.33}, "neighbours": {"Sr": "8 Te (2 at 3.33, 4 at 3.36 and 2 at 3.92 Å) and 2 Cu at 3.79 Å [1 more Te at 4.68 Å]", "Y": "6 Te (2 at 3.04 and 4 at 3.06 Å) [YTe₆ octahedron]", "Cu": "4 Te (2 at 2.63 and 2 at 2.67 Å) [CuTe₄ tetrahedron, angles 105 to 111°]", "Te1": "2 Cu at 2.67 Å (108° apart), 2 Y at 3.04 Å and 2 Sr at 3.33 Å", "Te2": "1 Cu at 2.63 Å, 2 Y at 3.06 Å and 3 Sr (2 at 3.36 and 1 at 3.92 Å)"}, "shortest_distances_of_other_pairs_Å": {"Y–Cu": 3.58}, "lowest_mixture_of_other_formulas": [{"formula": "SrY2Te4", "space_group": "Pnma", "share_of_atoms": 0.583, "formation_energy_eV_per_atom": -1.789, "structure_is_by_analogy": true}, {"formula": "Cu7Te4", "space_group": "P-3m1", "share_of_atoms": 0.229, "formation_energy_eV_per_atom": -0.071, "structure_is_from": "OQMD"}, {"formula": "SrTe", "space_group": "Fm-3m", "share_of_atoms": 0.167, "formation_energy_eV_per_atom": -2.04, "structure_is_from": "the Materials Project"}, {"formula": "Cu", "share_of_atoms": 0.021}], "energy_above_that_mixture_meV_per_atom": -18}, "structure": {"cell": {"a": 4.326, "b": 14.418, "c": 11.304}, "sites": [["Sr", "4c", 0, 0.2458, 0.25], ["Y", "4a", 0, 0, 0], ["Cu", "4c", 0, 0.5297, 0.25], ["Te", "4c", 0, 0.9214, 0.25], ["Te", "8f", 0, 0.3587, 0.5659]], "relaxed_in": "r²SCAN+rVV10", "before_relaxation": {"source": "a calculated one, made by putting other elements into a structure from the Materials Project or the Crystallography Open Database and relaxing it with the learned potential PET-OMat", "space_group": "Cmcm", "cell": {"a": 4.341, "b": 14.591, "c": 11.357}, "sites": [["Sr", "4c", 0, 0.2439, 0.25], ["Y", "4a", 0, 0, 0], ["Cu", "4c", 0, 0.5297, 0.25], ["Te", "4c", 0, 0.921, 0.25], ["Te", "8f", 0, 0.3593, 0.5651]]}}, "notes_on_the_results": {"notes": ["Through its 8 Te, Sr shares faces with 2 Sr, edges with 4 Sr, 6 Y and 3 Cu, and corners with 4 Y and 4 Cu. Through its 6 Te, Y shares edges with 6 Sr, 2 Y and 4 Cu, and corners with 4 Sr and 2 Y (Y–Te–Y 136°). Through its 4 Te, Cu shares edges with 3 Sr and 4 Y, and corners with 4 Sr and 2 Cu (Cu–Te–Cu 108°).", "The relaxed crystal is itself among the listed phases, one from our own calculations.", "No moments survive from a start with parallel spins.", "The band gap is indirect, from Γ to the zone-boundary point k = (0, 1, 0). The least direct gap lies at the zone-boundary point k = (0, 1, 0). Here k is in the reciprocal axes of the conventional cell."]}, "run_times": {"relaxation_and_ground_state": ["The learned potential PET-MAD, first guess at the structure, which DFT may not use (12 atoms): 12 s on 4 vCPUs (AMD EPYC).", "r²SCAN+rVV10 single point, 3 runs (12 atoms): from 18 s (24 k-points, spin-polarised) to 19 s (120 k-points) on 4 vCPUs (AMD EPYC), summing to 55 s.", "r²SCAN+rVV10 single point (12 atoms, 160 k-points): 9 s on 16 vCPUs (Intel Xeon).", "r²SCAN+rVV10 relaxation (12 atoms, 81 k-points, 5 steps): 15 s on 16 vCPUs (AMD EPYC).", "r²SCAN+rVV10 single point with band energies (12 atoms, 80 k-points, bands at 99 k-points): 21 s on 16 vCPUs (AMD EPYC).", "r²SCAN+rVV10 single point with band energies (12 atoms, 80 k-points, bands at 8 k-points): 20 s on 4 vCPUs (AMD EPYC).", "r²SCAN+rVV10+SOC single point with band energies, 2 runs (12 atoms, 48 k-points): 23 s (bands at 11 k-points) and 28 s (with a search for the band edges over many further k-points) on 16 vCPUs.", "Together these used 31 vCPU-minutes."]}}